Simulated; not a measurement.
{"formula": "Tl3IrF6", "space_group": "Immm", "property": "Bader charges", "method": {"name": "r²SCAN, with Bader's analysis of the density", "program": "our DFT code", "known_error": "In our tests on over 100 crystals, our DFT code's and VASP's mean charges of an element differed by 0.01 e in the median, and by about 0.3 e at most, in perchlorates, where our DFT code's match a calculation with all the electrons."}, "notes": ["A Bader charge is not an oxidation state: in a salt it's usually smaller, and in an alloy it also counts how the atoms share the space.", "Our own script averages the atoms' charges, and gives any maximum of the density on a bond between two like atoms of a non-metal or metalloid to those atoms.", "The values leave out spin–orbit coupling.", "The remaining notes are on the crystal's structure and ground state.", "In our tests on compounds of Rh, Ir, Pd, Pt or Au with oxygen or a halogen, the gap in r²SCAN was typically 30 to 50% narrower than HSE06's, which may itself be too wide.", "With spin–orbit coupling a gap in r²SCAN is usually too narrow, so it needn't be nearer the real one than the gap without."], "structure": {"cell": {"a": 5.967, "b": 7.095, "c": 9.29}, "sites": [["Tl", "2a", 0, 0, 0], ["Tl", "4j", 0.5, 0, 0.2895], ["Ir", "2c", 0.5, 0.5, 0], ["F", "4i", 0, 0, 0.2834], ["F", "8n", 0.246, 0.3131, 0]], "relaxed_in": "r²SCAN", "starting_structure": "a calculated one, made by putting other elements into a structure from the Materials Project or the Crystallography Open Database and relaxing it with the learned potential PET-OMat"}, "values": {"mean_charges_e": {"Tl": 0.88, "Ir": 1.69, "F": -0.72}, "mean_basin_volumes_Å3": {"Tl": 31.0, "Ir": 14.1, "F": 14.8}}, "ground_state": {"method": "r²SCAN", "program": "our DFT code", "energy_above_hull_meV_per_atom": 39, "magnetic_order": "none"}, "run_times": {"this_property": ["Our DFT code, r²SCAN single point with Bader charges (10 atoms, 192 k-points): 16 s on 4 vCPUs (Intel Xeon)."]}}